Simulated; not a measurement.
{"formula": "Ni3Sn", "space_group": "Pm-3m", "property": "surface energy and work function", "of": {"face": "(1 0 0)", "terminations": ["2 Ni, with NiSn at 1.84 Å beneath it as cut", "NiSn, with 2 Ni at 1.84 Å beneath it as cut"]}, "method": {"name": "r²SCAN on a slab", "program": "dft", "known_error": "In our r²SCAN tests, work functions were 0.2 eV too low on average and up to 0.7 (37 faces of 16 crystals), and five elements' mean surface energies within 21% of measurement; compounds' are untested."}, "notes": ["The slab has no spin, so any moment that Ni would take up at the face is left out.", "The surface stress is rough: in our test on one face of a metal, it went from 0.8 to 1.9 N/m with the mesh and the thickness.", "The cut breaks 29.4 Ni–Ni (2.61 Å) and 29.4 Ni–Sn (2.61 Å) bonds per nm², for the two new faces together.", "The slab's two sides differ, so its energy and stress are their means, and any pair of numbers is in the order of the terminations.", "The slab is bare and stoichiometric. A learned potential (PET-OMat) chose its cut and starting positions, from which r²SCAN relaxed it, with its middle held. A reconstruction may have been missed, and no other thickness was tried.", "The values leave out spin–orbit coupling."], "structure": {"cell": {"a": 3.688}, "sites": [["Ni", "3c", 0, 0.5, 0.5], ["Sn", "1a", 0, 0, 0]], "relaxed_in": "r²SCAN", "starting_structure": "a measured one from the Crystallography Open Database", "slab": {"atoms": 16, "thickness_A": 14.8, "surface_cell": {"a": 3.69, "b": 3.69, "gamma": 90.0}}}, "values": {"mean_surface_energy_J_per_m2": 2.11, "work_function_eV": [4.76, 4.44], "mean_tensile_surface_stress_averaged_over_directions_N_per_m": 1.8, "outer_atoms_move_out_from_slab_middle_A": [{"Ni": -0.1}, {"Ni": -0.21, "Sn": 0.12}]}, "ground_state": {"method": "r²SCAN", "program": "dft", "energy_above_hull_meV_per_atom": 6, "magnetic_order": "none"}, "run_times": {"this_property": ["The learned potential PET-OMat, first guess at the structure, which DFT may not use (4 atoms): 8 s on 4 vCPUs (AMD EPYC).", "The learned potential PET-OMat, screening and relaxations of candidate slabs, 3 runs (at most 112 atoms): from 28 s (1 face) to 95 s (8 faces) on 16 vCPUs (AMD EPYC), summing to 2.6 min.", "r²SCAN relaxation in a fixed cell, 5 runs (cell with vacuum): from 56 s (16 atoms, 100 k-points, 3 steps) to 3.3 min (48 atoms, 35 k-points, 4 steps) on 16 vCPUs (AMD EPYC), summing to 9.8 min.", "r²SCAN single point, 4 runs (cell with vacuum): from 41 s (28 atoms, 121 k-points) to 6.4 min (48 atoms, 88 k-points) on 16 vCPUs (AMD EPYC), summing to 11 min.", "r²SCAN single point, 5 runs: from 10 s (4 atoms, 4,050 k-points) to 83 s (8 atoms, 2,200 k-points) on 4 vCPUs (AMD EPYC), summing to 3.5 min.", "Together these used 6.6 vCPU-hours.", "These runs were for 5 cuts of its faces together."]}}